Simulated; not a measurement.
{"formula": "CaV2O6", "space_group": "C2/m", "property": "each d shell's own U and V, and the gap and moments with them", "method": {"name": "linear response for U and V, starting from the crystal as relaxed in r²SCAN", "program": "dft", "settings": {"element": "V"}, "run_in": "PBEsol+U+V", "as_run": ["The DFT code calculated U and V by linear response in PBEsol, without spin and with no atom moved, and repeated that until they were self-consistent."], "by_quantity": ["band gap: PBEsol with its own U and V"], "in_general": "U, the repulsion within a d shell, and V, that with the ligands' p shells, come from their occupations' response to shifted levels, self-consistently in PBEsol, on the ground state's structure and magnetic order. A U belongs to its functional and orbitals, here the 2+ ions'. Gaps missed measured ones by 0.7 eV on average. A 3d oxide's valence top can be falsely O p, as in LiCoO₂. The DFT code calculates the states, their responses and each U and V. Our own scripts take means, gaps and orbitals' shares from its outputs, and the middle of any V that it gives only as a range.", "caveats": ["U and V are calculated, but the orbitals on which they act were chosen here partly for giving gaps nearer to some measured ones, perhaps including this crystal's."]}, "notes": ["The DFT code calculated U and V by linear response in PBEsol, without spin and with no atom moved, and repeated that until they were self-consistent."], "values": {"mean_U_by_linear_response_in_eV": 6.43, "mean_V_to_the_ligands_by_linear_response_in_eV": 1.33, "band_gap_by_PBEsol+U+V_in_eV": 4.07, "largest_moment_of_an_atom_by_PBEsol+U+V_in_μB": 0, "d_share_of_the_valence-band_top_by_PBEsol+U+V_in_%": 0}, "structure": {"cell": {"a": 10.114, "b": 3.636, "c": 7.131, "beta": 103.5}, "sites": [["Ca", "2a", 0, 0, 0], ["V", "4i", 0.2362, 0, 0.6712], ["O", "4i", 0.0902, 0, 0.7284], ["O", "4i", 0.246, 0, 0.3964], ["O", "4i", 0.3601, 0, 0.874]], "relaxed_in": "r²SCAN", "starting_structure": "a calculated one from the Materials Project"}, "notes_on_the_results": {"notes": ["U: V 6.43 eV. V: V–O 1.44 eV at 1.62 Å and 1.09 eV at 1.99 Å, with 1.26 to 1.59 eV at lengths between.", "Raising the d levels of one V atom drives electrons out of its shell at 0.458 per eV with the potential held, and at 0.120 once the other electrons have responded. U is roughly the difference of those two rates' reciprocals.", "Occupations of the natural d orbitals, out of 1: V, 3.05 electrons, 0.38, 0.35, 0.30, 0.28, 0.21 of each spin.", "Band gap: U and V give 4.07 eV, the same U alone gives 3.42 eV, and plain PBEsol gives 2.84 eV.", "Within 0.3 eV of the k-mesh's band edges, the valence band is 98% O p, and the conduction band 79% V d and 15% O p. Here d is counted on the 2+ ions' orbitals."]}, "run_times": {"this_calculation": ["PBEsol+U+V self-consistent Hubbard parameters by DFPT with ground states and bands (9 atoms, 16 k-points, 16-point q-mesh): 7.7 min on 4 vCPUs (Intel Xeon)."]}}